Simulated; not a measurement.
{"formula": "K3CeY2S6", "space_group": "C2/m", "property": "magnetic ground state among collinear orders", "method": {"name": "r²SCAN+rVV10", "program": "dft", "known_error": "On compounds of Ce, Yb and the actinides in our tests, it told rightly whether a magnet has a net moment or is an antiferromagnet in 29 of 41, and gave moments to 30 of 43 that have no magnetic order. Its competing phases and elements may have used any of our builds. Put on one zero, their energies agreed within 0.13 meV per atom in nine of ten, but about one magnetic run in fifty ended in another state."}, "notes": ["The moments are spins alone, and a site's is that within a sphere whose radius is about 0.4 of its atom's shortest bond.", "r²SCAN leaves the 4f electron of trivalent Ce at the Fermi level, which can make an insulator a metal. A partly filled 4f shell has several states in r²SCAN, and a calculation can end in one that is up to 0.1 eV per atom above the lowest.", "Beside the open 4f shell of trivalent Ce, Eu or Yb, the gap in r²SCAN+rVV10 usually opens at the 4f levels, and was 4 to 8 times too narrow in our tests on five oxides.", "The moment on Ce is the spin alone, without the orbital moment, which opposes the spin and is usually larger."], "caution": "Some of these results are doubtful; see the notes after them.", "values": {"magnetic_order": "ferromagnetic", "kind_of_order_is_decided_in_this_method": false, "net_moment_μB_per_formula_unit": 1.0, "magnetisation_T": 0.037, "site_moments_μB": {"Ce": 0.99}, "list_of_orders": [{"order": "parallel spins", "energy_meV_per_magnetic_atom": 0}, {"order": "spins opposed in none of the Ce–Ce pairs at 7.09 Å and all at 7.64 Å", "energy_meV_per_magnetic_atom": 0.0}, {"order": "spins opposed in 2/3 of the Ce–Ce pairs at 7.09 Å and none at 7.64 Å", "energy_meV_per_magnetic_atom": 0.3}, {"order": "spins opposed in 2/3 of the Ce–Ce pairs at 7.09 Å and all at 7.64 Å", "energy_meV_per_magnetic_atom": 0.3}]}, "structure": {"cell": {"a": 7.086, "b": 12.272, "c": 7.638, "beta": 108.04}, "sites": [["K", "2a", 0, 0, 0], ["K", "4g", 0, 0.3351, 0], ["Ce", "2d", 0, 0.5, 0.5], ["Y", "4h", 0, 0.1669, 0.5], ["S", "4i", 0.2258, 0, 0.706], ["S", "8j", 0.2403, 0.3286, 0.7064]], "relaxed_in": "r²SCAN+rVV10", "starting_structure": "a calculated one from the Alexandria database"}, "ground_state": {"method": "r²SCAN+rVV10", "program": "dft", "energy_above_hull_meV_per_atom": 4}, "notes_on_the_results": {"notes": ["By their coarse meshes of k-points, the list's energies can be several meV off.", "The magnetic order is undecided, since the lowest states are too close to rank with confidence. One of them has opposed spins and no net moment, and the values are for another. The spins lie 7.1 Å or more apart and hardly couple, so they would be paramagnetic at all but the lowest temperatures.", "This is the lowest state found from seven collinear starts. The list's distances and energies, per Ce, are from rougher runs with fewer k-points, on the structure relaxed from parallel spins. With the full k-points, and relaxed only where that promised a gain, the best other state lies within 0.1 meV per Ce of it. The list leaves out the state without moments, which lies at +655."]}}